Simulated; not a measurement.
{"formula": "SiC", "space_group": "P6_3mc", "property": "large polarons", "method": {"name": "r²SCAN, by Fröhlich's model and Feynman's solution of it, from the band masses, the Born charges and the vibrations at Γ", "program": "our DFT code", "known_error": "In our tests on six simple semiconductors and halides, the electrons' coupling lay within 20% of the value that follows from measurements in five (listed by Devreese, arXiv:cond-mat/0004497) and was half of it in CuCl (whose measured phonon we took from memory), and holes, edges of d or f bands and compounds of Pb, Bi or Po weren't tested."}, "notes": ["Masses are in electron masses, at the polar phonons' energy from each band edge, and α is the Fröhlich coupling. The model leaves out short-range forces, which can trap a carrier whatever its α.", "The remaining notes are on the crystal's structure and ground state.", "A crystal with this formula and space group has been made, but this one began from another, predicted structure, and needn't have the same arrangement of atoms.", "The gap in r²SCAN is typically 20 to 30% too narrow, by our tests."], "caution": "The crystal's structure or ground state is in some doubt; see the notes after the results.", "values": {"electron_frohlich_coupling": 0.327, "electron_polaron_binding_meV": 40, "electron_polaron_mass_m_e": 0.38, "hole_frohlich_coupling": 0.587, "hole_polaron_binding_meV": 72, "hole_polaron_mass_m_e": 1.4, "mean_longitudinal_polar_phonon_meV": 121}, "structure": {"cell": {"a": 3.078, "c": 10.076}, "sites": [["Si", "2a", 0, 0, 0], ["Si", "2b", "1/3", "2/3", 0.25], ["C", "2a", 0, 0, 0.1874], ["C", "2b", "1/3", "2/3", 0.4381]], "relaxed_in": "r²SCAN", "starting_structure": "a calculated one from the Alexandria database"}, "ground_state": {"method": "r²SCAN", "program": "our DFT code", "energy_above_hull_meV_per_atom": 0, "magnetic_order": "none"}, "notes_on_the_results": {"notes": ["ε∞ is 6.62 and ε₀ is 9.96, and 1/ε∞ − 1/ε₀, as a mean over directions, is 0.0506. The longitudinal polar modes that screen most lie at about 121 meV.", "Electrons, at M: the conductivity mass is 0.36, and α uses ⟨√m⟩² = 0.37. Summed over the polar modes, α is 0.33, and with a mean phonon of 121 meV the length √(ħ/2mω) is 9.2 Å. The polaron is bound by 39.7 meV, and its mass is 0.38.", "Holes, at Γ: the conductivity mass is 1.3, and α uses ⟨√m⟩² = 1.2, over 2 bands. Summed over the polar modes, α is 0.59, and with a mean phonon of 121 meV the length √(ħ/2mω) is 5.1 Å. That is only a few atomic spacings, so the model's values are rough. The polaron is bound by 71.6 meV, and its mass is 1.4. By direction and band, the masses run from about 0.64 to 2.0 or more, so one mass stands for them only roughly.", "The remaining notes are on the crystal's structure and ground state.", "Another structure of this formula is level with the crystal within the error of its estimate. The estimate rests on a stored DFT result in VASP's r²SCAN, shifted by a fit to the scale of our DFT code's r²SCAN. Only the shift depends on a structure that a learned potential relaxed."]}, "run_times": {"this_property": ["Our DFT code, r²SCAN DFPT Γ-point phonons, permittivity and Born charges with their ground state (8 atoms, 192 k-points, 256-point k-mesh for the field's response in a reduced basis): 58 s on 16 vCPUs (AMD EPYC).", "Our DFT code, r²SCAN single point with band energies, 2 runs (8 atoms, 192 k-points): 2 s (bands at 49 k-points) and 2 s (bands at 42 k-points) on 4 vCPUs (AMD EPYC).", "Together these used 16 vCPU-minutes."]}}